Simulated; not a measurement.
{"formula": "Rb2InNpO6", "space_group": "Fm-3m", "property": "electric field gradients and quadrupole couplings", "method": {"name": "r²SCAN", "program": "dft", "known_error": "In our tests on 74 crystals, 83 quadrupole couplings of various elements lay typically 10% from the measured ones, and within 25% four times in five, though small ones can be far off."}, "notes": ["The gradients are for atoms at rest. Vzz is the tensor's principal value of largest size. A coupling is the size of eQVzz/h, for the isotope's tabulated quadrupole moment Q (Stone, IAEA, INDC(NDS)-0833, 2021).", "Spin–orbit coupling is left out, which can move the gradients at and beside In and Np. In our tests it moved some heavy elements' by next to nothing, and Bi's in Bi₂Se₃ by over half.", "The remaining notes are on the crystal's structure and ground state.", "Where empty 5f levels set the gap, that in r²SCAN can be far narrower than a hybrid functional's, and we haven't tested it against measurement.", "With spin–orbit coupling a gap in r²SCAN is usually too narrow, so it needn't be nearer the real one than the gap without."], "values": {"sites": {"Rb": {"Vzz_1e21_V_per_m2": 0.0}, "In": {"Vzz_1e21_V_per_m2": 0.0}, "Np": {"Vzz_1e21_V_per_m2": 0.0}, "O": {"Vzz_1e21_V_per_m2": 6.94, "asymmetry": 0.0, "Vzz_axis": "along ⟨100⟩ (along its bonds to In and Np)", "isotope": "17O", "quadrupole_coupling_size_MHz": 4.3, "highest_NQR_line_MHz": 1.29}}}, "structure": {"cell": {"a": 8.436}, "sites": [["Rb", "8c", 0.25, 0.25, 0.25], ["In", "4a", 0, 0, 0], ["Np", "4b", 0.5, 0.5, 0.5], ["O", "24e", 0.2602, 0, 0]], "relaxed_in": "r²SCAN", "starting_structure": "a calculated one from the Alexandria database"}, "ground_state": {"method": "r²SCAN", "program": "dft", "energy_above_hull_meV_per_atom": 62, "magnetic_order": "none"}, "notes_on_the_results": {"notes": ["Among the atoms of O, Vzz lies along 3 different directions.", "By Löwdin's projections, O's p orbital along the axis of Vzz holds 1.47 electrons, and the two across it 1.68 each on average. These counts move charge from anions to cations, so they compare only between sites with like neighbours, and to about 0.03 electron. In our tests such counts followed large changes of a gradient, but not always those of about 10%."]}, "run_times": {"this_property": ["r²SCAN single point with electric field gradients (10 atoms, 7×7×7 k-mesh): 13 s on 4 vCPUs (Intel Xeon).", "r²SCAN single point (10 atoms, 7×7×7 k-mesh): 10 s on 4 vCPUs (Intel Xeon).", "Together these used 92 vCPU-seconds."]}}